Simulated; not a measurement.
{"defect": "a dangling bond on Si, backed by two Si and one O", "passivant": "B in place of the Si", "place": "0.6 Å into the Si from interface 1, the upper (001) face of Si under Al₂O₃", "stack": "Al₂O₃ on Si(001)", "series": ["one dangling bond's passivants (at H114, a dangling bond on Si, backed by two Si and one O) in a stack of Al₂O₃ on Si(001), by the passivant", "B in place of the Si on the dangling bonds in a stack of Al₂O₃ on Si(001)"], "model": "The clean cell has 255 atoms and is 10.9 × 10.9 Å in the plane. It repeats 17 Å of Si and 15 Å of amorphous Al₂O₃, with no vacuum. The cell is a periodic stack of 17 Å of Si(001), at its own r²SCAN lattice in the plane, and 15 Å of amorphous Al₂O₃, of about 3.2 g/cm³. The channel's two faces have 24 Si–O and 4 Si–H bonds, and 2 Si–Si between their own atoms. The film has just enough oxygen to close every shell. The learned potentials NEP89 and PET-MAD melted the film and cooled it over about 110 ps, with restraints that kept the faces' chosen bonds, the layers and a small dipole, and kept it from crystallising. It was chosen from several such quenches for a clean gap and a weak field in the channel, in r²SCAN. r²SCAN made and undid 12 defects in it, to let it settle, and relaxed its atoms and its period. A real interface has many local structures, and this is only one model. The disorder of so small a cell leaves a built-in field of about 0.7 V/nm in the film, in HSE06, which shifts its levels with depth.", "method": "Plane-wave PAW DFT in our DFT code, with waves that fade out about a cutoff of 510 eV and end at 561, the one k-point (¼, ¼, ¼) and 0.01 eV of Gaussian smearing. The meta-GGA r²SCAN and the screened hybrid HSE06 each relaxed all the atoms, at a fixed lattice. The learned potential PET-MAD, which knows no charge, relaxed 12 starts of the bare defect and 15 with the passivant, and proposed their forms. Rough neutral single points, and then the relaxed states' orbitals, suggested which charges could be stable with the Fermi level between about -1.6 and 2.7 eV on HSE06's scale below. No charge past ±4 was tried, nor past ±2 in a cell that differs from the clean one only by an O atom or an added H. r²SCAN relaxed the likeliest forms, and any that were built by rule, with the charge +1, 0 or −1 when bare and +2, +1, 0, −1 or −2 with the passivant. HSE06 relaxed the lowest of them, and further starts. Each charge's lowest state was then solved again with a free spin and a search for lower electronic states. A charge counts only if it stays at the defect, and its periodic images are removed by this study's own solution of Komsa and Pasquarello's model for layered dielectrics. The single points are only of the charges that HSE06 holds. So small a cell can't show a shallow level. A layer's band edges are calculated apart, in the same functional on a k-mesh, and lined up by the potential at its inner atoms. They are the bulk material's, and lack a thin layer's confinement, though a monolayer's are those of the lone sheet. A crystal's have r²SCAN's shift from spin–orbit coupling, which nothing else has, and a glass's lie in the tails of its bands. No energy has vibrations or temperature.", "known_errors": "Against 10 measured activation energies of H₂'s reaction with dangling bonds and of the H's loss, with zero-point terms, HSE06 was 0.35 eV off on average (16% of their size). That missed our marks, but beat predicting no change between like cases. The others' mean misses were: HISS 0.36 eV (17%), r²SCAN 0.39 eV (18%). At the Si and Ge of a channel, its barriers counted from H₂ in the gas were on average 0.33 eV too low (21%), and its energies to free an H atom 0.48 eV too high (18%). Some of the measured barriers count from H₂ dissolved in the oxide, which could move that first error by 0.1 eV (6%) either way. Those are all in Si, SiGe, SiC or SiO₂, and no other material's, passivant's or step's energy was checked. r²SCAN's anharmonic X–H stretches were on average 2.6% from 12 measured ones, some of them on free surfaces. That failed our check, as it did no better between like cases than predicting no change. Against 10 measured levels of dangling bonds at Si and SiC under SiO₂, HSE06 was 0.58 eV off on average (28% of the gap). That failed our check, as it did no better between like cases than predicting no change. On Si its +1/0 levels were on average 0.31 eV too low (28%), and its 0/−1 levels 0.13 eV too high (12%). On SiC those of a C adatom over a second-layer C, which may not be the measured centre, were 2.01 eV too high (62%). Against 46 measured levels of main-group defects in bulk crystals, placed in the middle of such stacks' channels, HSE06 gave a value for 43, and was 0.13 eV off on average (7% of the gap). That missed our marks, but beat predicting no change between like cases. Against 24 measured levels of transition metals placed likewise, HSE06 was 0.18 eV off on average (13% of the gap). That passed our check. Against 9 measured levels in insulators, which are less surely assigned, HSE06 gave a value for 7, and was 0.54 eV off on average (8% of the insulator's calculated gap), mostly too low. That missed our marks, but beat predicting no change between like cases. Against 36 measured valence offsets at insulators, HSE06 was 0.73 eV off on average (36% of their size), mostly too low. That missed our marks, but beat predicting no change between like cases. HSE06's isotropic hyperfine couplings were a median of 22% from 9 measured ones. That missed our marks, but beat predicting no change between like cases. This stack's HSE06 barrier for holes from Si into amorphous Al₂O₃, as a mean over its interfaces, is 0.44 eV (14%) under the median of 4 laboratories' measurements, which span 0.8 eV. This stack's HSE06 barrier for electrons from the valence edge of Si into amorphous Al₂O₃, as a mean over its interfaces, is 0.74 eV (22%) under the median of 2 laboratories' measurements. A 4×4 k-mesh moved r²SCAN's formation energies of seven defects by up to 0.03 eV (about 1%) in a stack on Si that is 12 Å wide, and a Si vacancy's by 0.18 eV (about 5%) in one of 11 Å. The search for forms had one round unless the method says two, and it can miss a lower one, above all in a glass. After one round, a harder search put some charge over 0.1 eV lower in r²SCAN in 18 of 70 random defects, by 0.55 eV on average (19% of those formation energies) and up to 1.3. After two, a third round did so in 8 of 50 others, by 0.47 eV on average (23% of those formation energies) and up to 1.0. A state with fewer than two unpaired electrons had our DFT code's light search for lower electronic states, and its standard one lowered none of 180 such states. In 139 defects, VASP's r²SCAN levels on the same structures differed by 0.02 eV on average (0.8% of the first layer's HSE06 gap). In 73 cases drawn at random, a wider search from another seed found a passivated form over 0.1 eV lower in r²SCAN for 21, by up to 3.44 eV (74% of its binding energy). In 69 cases, VASP's r²SCAN binding energy on the same structures differed by 0.03 eV on average (0.5%).", "notes": ["With the passivant: Other charges were tried only in r²SCAN, which gave none that HSE06 took up. This cell can't show a shallow level."], "conventions": "Edges, levels and orbitals count from each functional's own valence edge of Si, where that layer comes nearest to the bare defect. A built-in field makes that edge vary with depth, which moves any energy that changes the charge. A binding energy is what it takes to remove the passivant, and a reaction energy is negative where passivation gives energy off. A solid element has its r²SCAN structure, a dense k-mesh, and no spin unless it's Cr, Mn, Fe, Co or Ni. An energy at an edge or at mid-gap has the Fermi level there in Si, and each defect in its lowest held charge. Atoms keep their numbers in the clean stack, added ones follow those, and z runs across the layers. Each near atom is at its periodic image nearest the defect, so a bond may cross the cell's edge. An IAO charge is an atom's charge in our DFT code's intrinsic atomic orbitals.", "band_edges_eV": {"HSE06": {"Si": {"valence": 0.0, "conduction": 1.13}, "amorphous Al₂O₃": {"valence": -2.19, "conduction": 3.25}}, "HISS": {"Si": {"valence": 0.0, "conduction": 1.41}, "amorphous Al₂O₃": {"valence": -2.62, "conduction": 3.89}}, "TASK": {"Si": {"valence": 0.0, "conduction": 1.0}, "amorphous Al₂O₃": {"valence": -1.85, "conduction": 4.27}}, "r²SCAN": {"Si": {"valence": 0.0, "conduction": 0.76}, "amorphous Al₂O₃": {"valence": -1.59, "conduction": 2.78}}, "G₀W₀ from HSE06, in the bulk crystal, on HSE06's scale, with no like correction to the defect's levels": {"known_error": "G₀W₀'s edges aren't shown to be better than the hybrids'. It has no vertex terms or vibrations, its gap of Si is 1.41 eV, or 26% over the 1.12 measured at room temperature, and a start from r²SCAN made seven crystals' gaps 6 to 15% narrower.", "Si": {"valence": -0.55, "conduction": 0.86}}}, "reaction_energy_at_mid-gap_eV": {"exchanging atoms with α-rhombohedral B and Si": {"HSE06": -0.22, "HISS": -0.15, "r²SCAN": -0.17}}, "effect on the gap of Si": {"bare, it has a deep level in the gap; with the passivant, it is neutral across the gap": ["HSE06", "HISS", "r²SCAN"]}, "lowest_held_charges_as_the_Fermi_level_rises_through_that_gap": {"bare": {"HSE06": ["+1", "0", "−1"], "HISS": ["+1", "0", "−1"], "TASK": ["+1", "0", "−1"], "r²SCAN": ["+1", "0", "−1"]}, "passivated": {"HSE06": ["0"], "HISS": ["0"], "r²SCAN": ["0"]}}, "charge_transition_levels_eV": {"bare": {"+1/0": {"HSE06": 0.58, "HISS": 0.67, "TASK": 0.53, "r²SCAN": 0.33}, "0/−1": {"HSE06": 0.94, "HISS": 1.29, "TASK": 0.56, "r²SCAN": 0.66}}, "passivated": "No deep level was found."}, "agreement_of_the_functionals": {"all_give_the_reaction_with_the_elements_one_sign": true, "all_give_one_effect_on_the_gap": true}, "bare_at_mid-gap_in_HSE06": [{"charge": "+1", "net_spin_moment_mu_B": 0, "atoms": [{"atom": "Si103", "bonds_angstrom": {"O106": 1.695, "O233": 1.805, "Si93": 2.407, "Si92": 2.445}, "bond_angles_degrees": [92.5, 100.1, 105.0, 108.9, 121.3, 126.6], "iao_charge": 0.97, "iao_charge_in_the_clean_stack": 0.66}, {"atom": "Al132", "bonds_angstrom": {"O164": 1.836, "O236": 1.847, "O198": 1.865, "O178": 1.933, "O186": 1.943}, "iao_charge": 1.31, "iao_charge_in_the_clean_stack": 1.29}, {"atom": "O201", "bonds_angstrom": {"Al254": 1.753, "Al148": 1.847}, "bond_angles_degrees": [99.2], "iao_charge": -0.89, "iao_charge_in_the_clean_stack": -0.88}], "new_bonds_angstrom": {"Si103–O233": 1.81, "O106–Al170": 2.11}, "broken_bonds_angstrom": {"Al132–O201": 2.49}, "largest_move_of_a_host_atom_angstrom": {"within 5 Å": 1.08, "beyond": 0.35}, "included_correction_for_periodic_images_eV": 0.05}], "passivated_in_HSE06": [{"charge": "0", "net_spin_moment_mu_B": 0, "atoms": [{"atom": "B256", "bonds_angstrom": {"O106": 1.355, "Si93": 2.067, "Si92": 2.082}, "bond_angles_degrees": [117.6, 118.6, 121.0], "iao_charge": 0.04}], "new_bonds_angstrom": {"Si92–B256": 2.08, "Si93–B256": 2.07, "O106–B256": 1.35}, "largest_move_of_a_host_atom_angstrom": {"within 5 Å": 0.26, "beyond": 0.07}, "included_correction_for_periodic_images_eV": 0.0, "near_atoms_angstrom": {"B256": [0.0, 0.0, 0.0], "O106": [0.81, 0.78, 0.75], "Si93": [0.78, -1.77, -0.72], "Si92": [-1.7, 0.78, -0.91], "Si104": [1.96, 2.03, 0.64], "Si88": [2.27, -0.49, -2.11], "Si87": [-0.49, 2.31, -2.2], "O225": [-0.54, 1.57, 3.21], "O233": [-0.69, -1.31, 3.32], "Al170": [0.22, 0.07, 3.64], "Si79": [0.91, 0.91, -3.48], "Si95": [0.77, 3.63, -0.64], "Si96": [3.61, 0.88, -0.68], "Si85": [-0.53, -3.16, -2.14], "Si100": [-3.27, 2.03, 0.28], "Si84": [-3.11, -0.54, -2.27], "Si102": [1.96, -3.32, 0.7]}}], "charges_tried_and_not_held_with_the_passivant": {"r²SCAN": {"+2": "a hole lay in the stack's own filled states, wholly or in part", "+1": "a hole lay in the stack's own filled states, wholly or in part", "−1": "an electron lay in the stack's own empty states, wholly or in part", "−2": "an electron lay in the stack's own empty states, wholly or in part"}}, "run_times": ["r²SCAN relaxation in our DFT code, 14 runs (254 to 255 atoms): 63 to 466 s each on 16 vCPUs (AMD EPYC, Intel Xeon).", "search of the defect's forms with the learned potential PET-MAD, 2 runs (254 atoms): 304 to 461 s each on 16 vCPUs (AMD EPYC).", "r²SCAN single point with a search for lower states in our DFT code, 4 runs (254 to 255 atoms): 108 to 407 s each on 16 vCPUs (AMD EPYC, Intel Xeon).", "r²SCAN rough single points on the proposed forms in our DFT code, 3 runs (254 atoms): 67 to 108 s each on 16 vCPUs (AMD EPYC, Intel Xeon, Intel Xeon 6975P-C).", "HSE06 relaxation in our DFT code (255 atoms): 289 s on 16 vCPUs (AMD EPYC).", "HSE06 single point with a search for lower states in our DFT code (255 atoms): 433 s on 32 vCPUs (AMD EPYC).", "HSE06 relaxation in our DFT code, 4 runs (254 atoms): 14 to 25 s each on one H200.", "HSE06 single point with a search for lower states in our DFT code, 3 runs (254 atoms): 30 to 33 s each on one H200.", "HISS single point with a search for lower states in our DFT code, 3 runs (254 atoms): 49 to 76 s each on one H200.", "HISS single point with a search for lower states in our DFT code (255 atoms): 512 s on 32 vCPUs (AMD EPYC).", "TASK single point with a search for lower states in our DFT code, 4 runs (254 to 255 atoms): 87 to 258 s each on 16 vCPUs (AMD EPYC, Intel Xeon).", "r²SCAN relaxation in our DFT code, 9 runs (254 atoms): 10 to 24 s each on one H100.", "r²SCAN single point with a search for lower states in our DFT code (254 atoms): 11 s on one H100.", "HSE06 relaxation in our DFT code (254 atoms): 15 s on one H100.", "HSE06 single point with a search for lower states in our DFT code (254 atoms): 32 s on one H100.", "HISS single point with a search for lower states in our DFT code (254 atoms): 48 s on one H100."]}